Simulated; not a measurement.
{"formula": "La2ScPd3Ge4", "space_group": "P-4m2", "property": "Bader charges", "method": {"name": "r²SCAN, with Bader's analysis of the density", "program": "our DFT code", "known_error": "In our tests on over 100 crystals, our DFT code's and VASP's mean charges of an element differed by 0.01 e in the median, and by about 0.3 e at most, in perchlorates, where our DFT code's match a calculation with all the electrons."}, "notes": ["Sites are numbered by element in the order of the structure's list, and are given only where an element's atoms differ by 0.05 e or more.", "A Bader charge is not an oxidation state: in a salt it's usually smaller, and in an alloy it also counts how the atoms share the space.", "Our own script averages the atoms' charges, and gives any maximum of the density on a bond between two like atoms of a non-metal or metalloid to those atoms.", "Electrons between the atoms, as in an electride, count as an atom's unless the density has a maximum there."], "structure": {"cell": {"a": 4.308, "c": 11.009}, "sites": [["La", "2g", 0, 0.5, 0.2648], ["Sc", "1a", 0, 0, 0], ["Pd", "1b", 0.5, 0.5, 0], ["Pd", "2g", 0, 0.5, 0.6202], ["Ge", "1c", 0.5, 0.5, 0.5], ["Ge", "1d", 0, 0, 0.5], ["Ge", "2g", 0, 0.5, 0.8497]], "relaxed_in": "r²SCAN", "starting_structure": "a calculated one from the Alexandria database"}, "values": {"mean_charges_e": {"La": 1.58, "Sc": 1.54, "Pd": -0.88, "Ge": -0.52}, "charges_of_unlike_sites_e": {"Pd1": -0.94, "Pd2": -0.85, "Ge1": 0.0, "Ge2": 0.0, "Ge3": -1.03}, "mean_basin_volumes_Å3": {"La": 22.2, "Sc": 11.8, "Pd": 21.7, "Ge": 20.8}}, "ground_state": {"method": "r²SCAN", "program": "our DFT code", "energy_above_hull_meV_per_atom": 55, "magnetic_order": "none"}, "run_times": {"this_property": ["Our DFT code, r²SCAN single point with Bader charges (10 atoms, 432 k-points): 37 s on 4 vCPUs (AMD EPYC)."]}}